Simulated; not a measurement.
{"formula": "GdZnAl", "space_group": "P6_3/mmc", "property": "magnetic moments under pressure", "method": {"name": "r²SCAN, from cells of slightly less and more volume with the shape and atoms relaxed, at 0 K", "program": "dft", "known_error": "In our tests of r²SCAN on three strongly magnetic metals, the net moment's fall with pressure was within 12% of the measured one in two of them, but three times too small in YFe₂, and in 29 crystals whose d ln m/d ln V was 1 or more, another meta-GGA found no magnetic order in half, and typically differed by a factor of two in the rest."}, "notes": ["The remaining notes are on the crystal's structure and ground state.", "A real form can lie above another if it is made at high pressure or temperature. DFT can also misrank two forms, as r²SCAN puts rutile above anatase, and hcp Co above bcc.", "r²SCAN can choose the wrong magnetic order in a metal."], "values": {"log_moment_slope_with_log_volume": 0.04, "hydrostatic_bulk_modulus_GPa": 70.0}, "structure": {"cell": {"a": 4.494, "c": 7.209}, "sites": [["Gd", "2a", 0, 0, 0], ["Zn", "2c", "1/3", "2/3", 0.25], ["Al", "2d", "1/3", "2/3", 0.75]], "relaxed_in": "r²SCAN", "starting_structure": "a calculated one from the Materials Project"}, "ground_state": {"method": "r²SCAN", "program": "dft", "energy_above_hull_meV_per_atom": 15, "magnetic_order": "ferromagnetic"}, "notes_on_the_results": {"notes": ["With 2% less and more volume (steps of 0.02 in ln V), and the shape and atoms relaxed, in the same magnetic order, the pressure changes by +1.46 and −1.35 GPa, which is a bulk modulus of 70.0 GPa. Each 1% of volume changes a by 0.22% and c by 0.57%.", "The integral of the spin density's size, which is 2.60 μB per atom, changes by −0.09% when squeezed and by +0.09% when stretched, so d ln m/d ln V is 0.04. The net moment changes by −0.005 and +0.006 μB per formula unit.", "The remaining notes are on the crystal's structure and ground state.", "The crystal lies 15 meV per atom above another structure of this formula, one built by analogy with a form of SmZnAl, in space group C2/m."]}, "run_times": {"this_property": ["r²SCAN relaxation in a fixed cell, 5 runs (6 atoms, 847 k-points, spin-polarised, 1 step): 9 to 11 s each on 16 vCPUs (AMD EPYC), summing to 50 s."]}}